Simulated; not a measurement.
{"series": "Interstitials at the threading mixed (a+c) dislocation in ZnO", "what_changes": "the defect", "about": "These values are gathered from the members' own records, and the series may have further members that aren't given here. A pair of members is compared in the methods that have both. The methods disagree on it if two put it in opposite orders, each by more than any stated margin, and it's otherwise too close to tell if one is within that margin. Signs are counted likewise. A percentage is null where the mean size is within the margin. Agreement between methods doesn't show that they're right.", "quantities": [{"quantity": "the binding energy at the best place found, with the Fermi level at mid-gap unless a note says otherwise, in eV (positive for attraction)", "methods_and_checks": ["Plane-wave PAW DFT, on periodic arrays of dislocations 1 to 4 nm apart. r²SCAN relaxed the structures, and the other methods are single points. This kind of calculation missed its small check against measurements. In Si, r²SCAN binds neutral O 44% and neutral B 90% more strongly than measured, and neutral Au 53% more weakly, though measurements average over sites. A weaker check of sites, mostly against images of nitride alloys, passed with 9 of 10: in eight cases in GaN, AlN and diamond (four from one experiment) r²SCAN puts the solute on the observed side of the core, as its size alone would, and in GaN it picks the dislocation that gathers more Al, but not the one that gathers more Mg. Binding energies in other hosts, and the charge levels, are unchecked."], "members": [{"member": "H", "note": "Its charge is +1 at the core and +1 in the perfect crystal. Its record lists doubts.", "r²SCAN": 1.36, "HSE06": 1.43, "dielectric-dependent r²SCAN hybrid": 1.42}, {"member": "Li", "note": "Its charge is +1 at the core and +1 in the perfect crystal. Its record lists doubts.", "r²SCAN": 0.67, "HSE06": 0.68, "dielectric-dependent r²SCAN hybrid": 0.72}, {"member": "Na", "note": "Its charge is +1 at the core and +1 in the perfect crystal. Its record lists doubts.", "r²SCAN": 1.4, "HSE06": 1.44, "dielectric-dependent r²SCAN hybrid": 1.5}, {"member": "Cu", "note": "Its charge is +1 at the core and +1 in the perfect crystal. Its record lists doubts.", "r²SCAN": 1.69, "HSE06": 1.74, "dielectric-dependent r²SCAN hybrid": 1.84}, {"member": "Ag", "note": "Its charge is +1 at the core and +1 in the perfect crystal. Its record lists doubts.", "r²SCAN": 2.04, "HSE06": 2.08, "dielectric-dependent r²SCAN hybrid": 2.14}], "agreement": {"margin": 0.03, "all methods": {"on_each_member's_sign": {"agree": 5, "disagree": 0}, "on_each_pair's_order": {"agree": 9, "disagree": 0, "too_close_to_tell": 1}}, "HSE06 against r²SCAN": {"on_each_member's_sign": {"agree": 5, "disagree": 0}, "on_each_pair's_order": {"agree": 9, "disagree": 0, "too_close_to_tell": 1}, "mean_difference": 0.042, "mean_absolute_difference_as_percent_of_the_mean_size": 2.9, "mean_absolute_difference_in_changes_between_members_as_percent_of_their_mean_size": 4.2}, "dielectric-dependent r²SCAN hybrid against r²SCAN": {"on_each_member's_sign": {"agree": 5, "disagree": 0}, "on_each_pair's_order": {"agree": 10, "disagree": 0}, "mean_difference": 0.092, "mean_absolute_difference_as_percent_of_the_mean_size": 6.4, "mean_absolute_difference_in_changes_between_members_as_percent_of_their_mean_size": 7.8}}}]}